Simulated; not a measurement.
{"formula": "BiAsSe3", "space_group": "P2_1/m", "property": "electric field gradients and quadrupole couplings", "method": {"name": "r²SCAN+rVV10", "program": "dft", "known_error": "In our tests on 74 crystals, 83 quadrupole couplings of various elements lay typically 10% from the measured ones, and within 25% four times in five, though small ones can be far off."}, "notes": ["The gradients are for atoms at rest. Vzz is the tensor's principal value of largest size. A coupling is the size of eQVzz/h, for the isotope's tabulated quadrupole moment Q (Stone, IAEA, INDC(NDS)-0833, 2021, and for Bi arXiv:2503.19488). A site's number counts its element's sites in the structure's order. The gradients are calculated with harder PAW data than usual, which can change the gradients at elements other than Bi by about a tenth.", "Spin–orbit coupling is left out, which can move the gradients at and beside Bi. In our tests it moved some heavy elements' by next to nothing, and Bi's in Bi₂Se₃ by over half.", "The remaining notes are on the crystal's structure and ground state.", "Without spin–orbit coupling, the gap in r²SCAN+rVV10 of a compound of Pb, Bi or Po can be far wider than the real one, as it is in PbTe and Bi₂Te₃.", "With spin–orbit coupling a gap in r²SCAN+rVV10 is usually too narrow, so it needn't be nearer the real one than the gap without."], "structure": {"cell": {"a": 7.271, "b": 4.131, "c": 10.79, "beta": 108.06}, "sites": [["Bi", "2e", 0.2299, 0.25, 0.4986], ["As", "2e", 0.6315, 0.25, 0.14], ["Se", "2e", 0.0034, 0.25, 0.666], ["Se", "2e", 0.3005, 0.25, 0.0021], ["Se", "2e", 0.5091, 0.25, 0.3353]], "relaxed_in": "r²SCAN+rVV10", "starting_structure": "a calculated one from the Alexandria database"}, "values": {"sites": {"Bi": {"Vzz_1e21_V_per_m2": -10.2, "asymmetry": 0.07, "Vzz_axis": "at 17° to its shortest bond (to Se)", "isotope": "209Bi", "quadrupole_coupling_size_MHz": 104, "highest_NQR_line_MHz": 17.3}, "As": {"Vzz_1e21_V_per_m2": -9.92, "asymmetry": 0.44, "isotope": "75As", "quadrupole_coupling_size_MHz": 74.6, "highest_NQR_line_MHz": 38.5}, "Se1": {"Vzz_1e21_V_per_m2": 6.01, "asymmetry": 0.31}, "Se2": {"Vzz_1e21_V_per_m2": 18.0, "asymmetry": 0.15}, "Se3": {"Vzz_1e21_V_per_m2": 19.8, "asymmetry": 0.21}}}, "ground_state": {"method": "r²SCAN+rVV10", "program": "dft", "energy_above_hull_meV_per_atom": 133, "magnetic_order": "none"}, "notes_on_the_results": {"notes": ["By Löwdin's projections, Bi's p orbital along the axis of Vzz holds 0.79 electrons, and the two across it 0.77 each on average. These counts move charge from anions to cations, so they compare only between sites with like neighbours, and to about 0.03 electron. In our tests an imbalance of under 0.2 electron followed the gradient poorly."]}, "run_times": {"this_property": ["r²SCAN+rVV10 single point with electric field gradients (10 atoms, 120 k-points, 800 eV cutoff): 94 s on 4 vCPUs (AMD EPYC).", "r²SCAN+rVV10 single point (10 atoms, 120 k-points): 56 s on 4 vCPUs (AMD EPYC).", "Together these used 10 vCPU-minutes."]}}